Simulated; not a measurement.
{"formula": "Ba2YScTe5", "space_group": "Cmc2_1", "property": "spontaneous polarisation and its reversal", "method": {"name": "r²SCAN+rVV10, by the Berry phase along a path from a relaxed non-polar structure, at 0 K", "program": "The DFT code, with our own scripts for that structure, the path, the branch and the barrier", "known_error": "In our tests on 22 ferroelectric phases, the polarisation at 0 K was typically 28% from the one measured at finite temperature and usually too high, by half or more in all five with barriers under 5 meV per atom. At worst it was 6.6 times the measured one in SrBi₂Ta₂O₉ and 3.5 times in Sn₂P₂S₆, or 1.9 and 2.3 times other published values, which we took up only after seeing those misses. No measurement tests the barrier or the field."}, "notes": ["The polarisation is the change from the reference, a non-polar structure halfway to the reversed crystal, on the one branch that the Berry phase follows over 6 points of a path from there to the crystal, which are interpolated and not relaxed. It is the charge that this route carries, and one that moves other atoms, or turns whole molecules, can give another size or the opposite sign.", "The reference was relaxed with its symmetry held, and is given with its own axes, origin and order of sites.", "The reference is the top of the path. Another route could be easier.", "References were sought only in the crystal's primitive cell. An antipolar order that needs a larger cell wasn't tried, and could lie far lower, even below the crystal.", "The values leave out spin–orbit coupling.", "The remaining notes are on the crystal's structure and ground state.", "The gap in r²SCAN+rVV10 is typically 20 to 30% too narrow, by our tests.", "With spin–orbit coupling a gap in r²SCAN+rVV10 is usually too narrow, so it needn't be nearer the real one than the gap without."], "caution": "Some of these results are doubtful; see the notes after them.", "values": {"spontaneous_polarisation_μC_per_cm2": 24.3, "switching_barrier_upper_bound_meV_per_atom": 57.3, "polar_well_depth_upper_bound_meV_per_atom": 57.3, "ideal_switching_field_upper_bound_MV_per_cm": 44.3, "its_components_along_the_axes_μC_per_cm2": {"c": 24.3}, "quanta_between_branches_μC_per_cm2": {"c": 36.4}, "shifts_along_the_polarisation_Å": {"Ba1": 0.74, "Ba2": -0.07, "Y": 0.06, "Sc": 1.05, "Te1": -0.48, "Te2": 0.22, "Te3": -0.1, "Te4": 0.32, "Te5": 0.05}, "reference_band_gap_eV": 0.33, "reference_energy_above_the_crystal_meV_per_atom": 57.3, "reference_structure": {"space_group": "Cmcm", "cell": {"a": 4.75, "b": 21.039, "c": 12.658}, "sites": [["Ba", "8f", 0, 0.3772, 0.0328], ["Y", "4c", 0, 0.7251, 0.25], ["Sc", "4c", 0, 0.0044, 0.25], ["Te", "4a", 0, 0, 0], ["Te", "4c", 0, 0.5734, 0.25], ["Te", "4c", 0, 0.8713, 0.25], ["Te", "8f", 0, 0.2117, 0.0994]]}}, "structure": {"cell": {"a": 4.62, "b": 19.038, "c": 14.578}, "sites": [["Ba", "4a", 0, 0.1072, 0], ["Ba", "4a", 0, 0.1426, 0.379], ["Y", "4a", 0, 0.2112, 0.6706], ["Sc", "4a", 0, 0.472, 0.2385], ["Te", "4a", 0, 0.0517, 0.6336], ["Te", "4a", 0, 0.283, 0.031], ["Te", "4a", 0, 0.3226, 0.3101], ["Te", "4a", 0, 0.3726, 0.6889], ["Te", "4a", 0, 0.488, 0.9198]], "relaxed_in": "r²SCAN+rVV10", "starting_structure": "a calculated one from the Alexandria database"}, "ground_state": {"method": "r²SCAN+rVV10", "program": "dft", "energy_above_hull_meV_per_atom": 44, "magnetic_order": "none"}, "notes_on_the_results": {"notes": ["The shifts of the crystal's sites run from the reference to the crystal, and are measured from the mean of the Te atoms. The largest shift in any direction is 1.14 Å, of Sc.", "The ideal field comes from the path's steepest slope of the energy against the polarisation, with the whole crystal turning over at once. That is 4.2 times the path's mean slope, against 1.5 in a simple double well. Much of it may therefore arise because the points between the ends aren't relaxed. Real crystals switch at far lower fields, by moving the walls between domains, if they don't break down first.", "The path has a gap at every point that was calculated.", "The search went on to far references, which take a large shear, or a shift of over 1.2 Å for some atom or 0.56 Å as a root mean square. Their paths' values are printed only for comparison, since a real crystal may well not switch by so long a route.", "A far one, in space group C2/c, lies 214 meV per atom above the crystal. It gives no firm polarisation, since it has no gap, or one under 0.15 eV, in r²SCAN+rVV10 (whose gaps are usually too narrow). Followed across the little gap that is left, its path gives a polarisation of 48.6 μC/cm² along −c and a barrier of at most 397 meV per atom, which are too unsure to be given as values."]}, "run_times": {"this_property": ["r²SCAN+rVV10 relaxation, 6 runs (18 atoms): from 12 s (81 k-points, 2 steps) to 37 s (20 k-points, 12 steps) on 16 vCPUs, summing to 2.2 min.", "r²SCAN+rVV10 single point with band energies, 5 runs (18 atoms, 40 k-points): from 6 s (bands at 13 k-points) to 38 s (bands at 85 k-points) on 16 vCPUs, summing to 80 s.", "r²SCAN+rVV10 single point with Berry-phase polarisation, 16 runs (18 atoms, 72 k-points): 9 to 18 s each on 16 vCPUs (AMD EPYC), summing to 3.4 min.", "Together these used 1.8 vCPU-hours."]}}